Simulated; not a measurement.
{"formula": "BaMgSiSe4", "space_group": "P2_1/m", "property": "orbital make-up of the electronic states", "method": {"name": "r²SCAN+rVV10, with Löwdin's projections of the states", "program": "our DFT code", "known_error": "In our tests on 61 crystals, our DFT code and VASP agreed within 0.05 eV on a centre and 1 point on a share nine times in ten, but another choice of orbitals often changes a share by 10 to 60% of itself, and typically moves a centre by 0.1 eV, or by 0.3 for an early metal's d and 0.7 for a metal's p."}, "notes": ["Our DFT code projects the states on free atoms' orbitals, made orthogonal by Löwdin's method, and our own script averages over energy, so counts and shares are approximate.", "A shell's centre is the mean energy of the middle 80% of its filled states, over all its element's atoms, and its marks are the means around their 10% and 90% points. Its count includes its share of the bonds, so a formally empty shell has one too.", "Energies are from the valence-band top, and states are counted down to −17 eV. A shell may have gaps between its marks, so its centre is a mean and needn't be a level. Weight in a distant band can pull a mark far out, and the centre too.", "The shares of the highest filled and the lowest empty state are means over any states that are degenerate with them. Those within 0.3 eV can differ, since a flatter band nearby can outweigh that state.", "The empty d shell of Ba is projected on for the shares, and not for the counts.", "The d shell of Ba is wide enough to take in part of the neighbours' states, so its weight in the filled states can be too high.", "These states are calculated without spin–orbit coupling, which would split Ba 5p and Se 4p.", "The remaining notes are on the crystal's structure and ground state.", "The gap in r²SCAN+rVV10 is typically 20 to 30% too narrow, by our tests."], "caution": "Some of these results are doubtful; see the notes after them.", "values": {"filled_shells": {"Ba 5p": {"electrons_per_atom": 6.0, "centre_eV": -13.28, "lower_mark_eV": -13.9, "upper_mark_eV": -12.5}, "Si 3p": {"electrons_per_atom": 2.3, "centre_eV": null, "lower_mark_eV": null, "upper_mark_eV": -3.2}, "Se 4p": {"electrons_per_atom": 5.0, "centre_eV": -2.57, "lower_mark_eV": -5.2, "upper_mark_eV": -1.0}}, "shares_within_0.3_eV_of_the_valence_band_top_percent": {"Se 4p": 96, "Ba 5d": 2, "Si 3p": 1, "the rest": 2}, "shares_within_0.3_eV_of_the_conduction_band_bottom_percent": {"Se 4p": 28, "Ba 5d": 18, "Si 3p": 3, "the rest": 51}, "shares_of_the_highest_filled_state_percent": {"Se 4p": 98, "Ba 5d": 1, "the rest": 1}, "shares_of_the_lowest_empty_state_percent": {"Se 4p": 27, "Ba 5d": 14, "Si 3p": 1, "the rest": 58}}, "structure": {"cell": {"a": 6.295, "b": 7.102, "c": 8.673, "beta": 105.83}, "sites": [["Ba", "2e", 0.2366, 0.25, 0.0633], ["Mg", "2e", 0.1715, 0.25, 0.5174], ["Si", "2e", 0.7807, 0.25, 0.6833], ["Se", "2e", 0.538, 0.25, 0.441], ["Se", "2e", 0.6572, 0.25, 0.903], ["Se", "4f", 0.0309, 0.0071, 0.7139]], "relaxed_in": "r²SCAN+rVV10", "starting_structure": "a calculated one from the Alexandria database"}, "ground_state": {"method": "r²SCAN+rVV10", "program": "our DFT code", "energy_above_hull_meV_per_atom": 78, "magnetic_order": "none"}, "notes_on_the_results": {"notes": ["Part of Si 3p lies far down, among the s bands, which pull its lower mark down to −13.1 eV, and can pull its centre too, which comes out at −6.59 eV, so neither is given as a value.", "The highest energy at which Ba 5p holds most of the states is −13.02 eV, with no empty range between that and the next filled states.", "The rest of the states lies in shells that aren't named, such as most elements' outer s, or in no orbital, as between the atoms. At the conduction-band bottom it is so large that the named shells are a poor description. Most metals' empty p shells aren't projected on, so their neighbours' counts and shares take in part of that weight.", "The remaining notes are on the crystal's structure and ground state.", "Another structure of this formula, one from our own calculations in space group Ama2, lies 67 meV per atom below the crystal."]}, "run_times": {"this_property": ["Our DFT code, r²SCAN+rVV10 single point with density of states, 2 runs (14 atoms, 48 k-points, 504-point k-mesh for the density of states): 40 to 49 s each on 16 vCPUs (AMD EPYC).", "Of these, the runs added for the analysis of the shells (methods run: r²SCAN+rVV10) used 11 vCPU-minutes.", "Of these, the runs added for the analysis of the band edges (methods run: r²SCAN+rVV10) used 13 vCPU-minutes.", "A calculation may also rest on runs that weren't added for it."]}}